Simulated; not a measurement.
{"formula": "Au2SiSb", "space_group": "R-3m", "property": "orbital make-up of the electronic states", "method": {"name": "r²SCAN, with Löwdin's projections of the states", "program": "our DFT code", "known_error": "In our tests on 61 crystals, our DFT code and VASP agreed within 0.05 eV on a centre and 1 point on a share nine times in ten, but another choice of orbitals often changes a share by 10 to 60% of itself, and typically moves a centre by 0.1 eV, or by 0.3 for an early metal's d and 0.7 for a metal's p."}, "notes": ["Our DFT code projects the states on free atoms' orbitals, made orthogonal by Löwdin's method, and our own script averages over energy, so counts and shares are approximate.", "A shell's centre is the mean energy of the middle 80% of its filled states, over all its element's atoms, and its marks are the means around their 10% and 90% points. Its count includes its share of the bonds, so a formally empty shell has one too.", "Energies are from the Fermi level, and states are counted down to −12 eV, or −17 for Si 3p, Sb 5s and Sb 5p. A shell may have gaps between its marks, so its centre is a mean and needn't be a level. Weight in a distant band can pull a mark far out, and the centre too.", "Densities of states are of both spins, and are converged to about 5%, except beside narrow peaks and in dips. Those at the Fermi level are averaged over about 0.1 eV, so beside a steep edge they take in its tail.", "The rest of the states lies in shells that aren't named, such as most elements' outer s, or in no orbital, as between the atoms. Most metals' empty p shells aren't projected on, so their neighbours' counts and shares take in part of that weight.", "These states are calculated without spin–orbit coupling, which would split Au 5d and Sb 5p."], "structure": {"cell": {"a": 3.888, "c": 18.476}, "sites": [["Au", "6c", 0, 0, 0.2646], ["Si", "3a", 0, 0, 0], ["Sb", "3b", 0, 0, 0.5]], "relaxed_in": "r²SCAN", "starting_structure": "a calculated one from the Alexandria database"}, "values": {"filled_shells": {"Au 5d": {"electrons_per_atom": 9.5, "centre_eV": -5.24, "lower_mark_eV": -6.6, "upper_mark_eV": -3.7}, "Si 3p": {"electrons_per_atom": 2.9, "centre_eV": -4.01, "lower_mark_eV": -7.3, "upper_mark_eV": -0.5}, "Sb 5s": {"electrons_per_atom": 1.9, "centre_eV": -9.17, "lower_mark_eV": -11.3, "upper_mark_eV": -2.7}, "Sb 5p": {"electrons_per_atom": 3.3, "centre_eV": -3.48, "lower_mark_eV": -6.8, "upper_mark_eV": -0.5}}, "states_at_the_fermi_level_per_eV_per_atom": 0.37, "mean_states_per_eV_per_atom_in_ranges_from_the_fermi_level": {"−1.5 to 0 eV": 0.44, "−0.3 to 0 eV": 0.4, "0 to 0.3 eV": 0.36, "0 to 1.5 eV": 0.43}, "shares_at_the_fermi_level_percent": {"Sb 5p": 35, "Si 3p": 34, "Au 5d": 14, "Sb 5s": 2, "the rest": 16}, "states_at_the_fermi_level_per_eV_per_atom_of_its_element": {"Au 5d": 0.1, "Si 3p": 0.5, "Sb 5s": 0.027, "Sb 5p": 0.51}}, "ground_state": {"method": "r²SCAN", "program": "our DFT code", "energy_above_hull_meV_per_atom": 119, "magnetic_order": "none"}, "notes_on_the_results": {"notes": ["Within 1.5 eV of the Fermi level the density of states, per eV and atom and averaged over about 0.1 eV, is highest (0.50) at +1.30 eV. Within 1.5 eV of the Fermi level it is lowest (0.35) at +0.35 eV."]}, "run_times": {"this_property": ["Our DFT code, r²SCAN single point with density of states (4 atoms, 11×11×11 k-mesh, 20×20×20 k-mesh for the density of states): 7 s on 16 vCPUs (AMD EPYC)."]}}